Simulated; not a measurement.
{"formula": "RbLi2(BH4)3", "space_group": "P6_222", "property": "Raman spectrum", "method": {"name": "harmonic modes at Γ, from force constants, Born charges and Raman tensors by perturbation theory in r²SCAN, with Placzek's formula for a powder's areas at 532 nm and 300 K, off resonance", "program": "The DFT code, with our own scripts for the modes, their symmetries and their areas", "known_error": "In our tests on 40 insulators, half of 110 measured Raman lines were met within 1.4%, and nine in ten within 7%; none of those crystals had an imaginary mode at Γ."}, "notes": ["Strongest means of largest area. Widths aren't calculated, and a narrow line may stand taller.", "A mode whose frequency is imaginary or zero has no Raman strength.", "Only a few kinds of bond are examined in naming a mode's motion, so it may also stretch others.", "A negative frequency is an imaginary one.", "Stability away from Γ wasn't calculated.", "The remaining notes are on the crystal's structure and ground state.", "The gap in r²SCAN is typically 20 to 30% too narrow, by our tests."], "caution": "Some of these results are doubtful; see the notes after them.", "structure": {"cell": {"a": 7.314, "c": 11.61}, "sites": [["Rb", "3c", 0.5, 0, 0], ["Li", "6i", 0.1345, 0.269, 0], ["B", "3b", 0, 0, 0.5], ["B", "6f", 0.5, 0, 0.2946], ["H", "12k", 0.0395, 0.1524, 0.7739], ["H", "12k", 0.0769, 0.4226, 0.3091], ["H", "12k", 0.1403, 0.507, 0.9011]], "relaxed_in": "r²SCAN", "starting_structure": "a calculated one from the Materials Cloud three-dimensional crystals database, as copied in the data set Massive Atomic Diversity"}, "values": {"lines_allowed_by_symmetry": 64, "strongest_line_cm-1": null, "strongest_line_percent_of_area": null, "strongest_line_efficiency_1e-9_per_cm_per_sr": null, "total_efficiency_1e-9_per_cm_per_sr": null, "lines": [{"frequency_cm-1": -198, "symmetry": "E1", "area_percent_of_strongest": null, "kinetic_energy_and_motion": "H 92%; turns BH₄ groups"}, {"frequency_cm-1": -85, "symmetry": "E2", "area_percent_of_strongest": null, "kinetic_energy_and_motion": "H 67%; turns BH₄ groups"}, {"frequency_cm-1": 36, "symmetry": "E1", "area_percent_of_strongest": null, "kinetic_energy_and_motion": "Rb 86%"}, {"frequency_cm-1": 63, "symmetry": "E1", "area_percent_of_strongest": null, "kinetic_energy_and_motion": "B 33%, Rb 32%, H 18%"}, {"frequency_cm-1": 81, "symmetry": "E2", "area_percent_of_strongest": null, "kinetic_energy_and_motion": "Rb 84%"}, {"frequency_cm-1": 119, "symmetry": "E1", "area_percent_of_strongest": null, "kinetic_energy_and_motion": "B 42%, H 26%, Li 23%; shifts BH₄ groups"}, {"frequency_cm-1": 123, "symmetry": "E1", "area_percent_of_strongest": null, "kinetic_energy_and_motion": "Li 53%, B 22%, H 17%"}, {"frequency_cm-1": 145, "symmetry": "E2", "area_percent_of_strongest": null, "kinetic_energy_and_motion": "B 50%, Li 28%, H 21%; shifts BH₄ groups"}, {"frequency_cm-1": 146, "symmetry": "E1", "area_percent_of_strongest": null, "kinetic_energy_and_motion": "B 56%, Li 22%, H 22%; shifts BH₄ groups"}, {"frequency_cm-1": 190, "symmetry": "E1", "area_percent_of_strongest": null, "kinetic_energy_and_motion": "Li 44%, B 28%, H 27%"}, {"frequency_cm-1": 199, "symmetry": "A1", "area_percent_of_strongest": null, "kinetic_energy_and_motion": "B 74%, H 25%; shifts BH₄ groups"}, {"frequency_cm-1": 206, "symmetry": "E1", "area_percent_of_strongest": null, "kinetic_energy_and_motion": "H 51%, B 40%"}, {"frequency_cm-1": 208, "symmetry": "E2", "area_percent_of_strongest": null, "kinetic_energy_and_motion": "B 65%, H 30%; shifts BH₄ groups"}, {"frequency_cm-1": 222, "symmetry": "E1", "area_percent_of_strongest": null, "kinetic_energy_and_motion": "H 48%, B 48%; shifts BH₄ groups"}, {"frequency_cm-1": 235, "symmetry": "E1", "area_percent_of_strongest": null, "kinetic_energy_and_motion": "H 75%, B 17%; turns BH₄ groups"}, {"frequency_cm-1": 239, "symmetry": "E1", "area_percent_of_strongest": null, "kinetic_energy_and_motion": "B 45%, H 44%; shifts BH₄ groups"}, {"frequency_cm-1": 247, "symmetry": "E2", "area_percent_of_strongest": null, "kinetic_energy_and_motion": "Li 46%, B 37%, H 16%"}, {"frequency_cm-1": 283, "symmetry": "E1", "area_percent_of_strongest": null, "kinetic_energy_and_motion": "H 90%; turns BH₄ groups"}, {"frequency_cm-1": 287, "symmetry": "E2", "area_percent_of_strongest": null, "kinetic_energy_and_motion": "B 43%, Li 28%, H 28%; shifts BH₄ groups"}, {"frequency_cm-1": 304, "symmetry": "E2", "area_percent_of_strongest": null, "kinetic_energy_and_motion": "Li 90%"}, {"frequency_cm-1": 321, "symmetry": "A1", "area_percent_of_strongest": null, "kinetic_energy_and_motion": "Li 100%"}, {"frequency_cm-1": 325, "symmetry": "E2", "area_percent_of_strongest": null, "kinetic_energy_and_motion": "Li 66%, H 17%, B 16%"}, {"frequency_cm-1": 356, "symmetry": "E1", "area_percent_of_strongest": null, "kinetic_energy_and_motion": "B 59%, H 21%, Li 20%; shifts BH₄ groups"}, {"frequency_cm-1": 382, "symmetry": "E1", "area_percent_of_strongest": null, "kinetic_energy_and_motion": "Li 45%, H 35%, B 20%"}, {"frequency_cm-1": 447, "symmetry": "E2", "area_percent_of_strongest": null, "kinetic_energy_and_motion": "H 99%; turns BH₄ groups"}, {"frequency_cm-1": 452, "symmetry": "A1", "area_percent_of_strongest": null, "kinetic_energy_and_motion": "H 99%; turns BH₄ groups"}, {"frequency_cm-1": 503, "symmetry": "E1", "area_percent_of_strongest": null, "kinetic_energy_and_motion": "H 99%; turns BH₄ groups"}, {"frequency_cm-1": 513, "symmetry": "E2", "area_percent_of_strongest": null, "kinetic_energy_and_motion": "H 73%, Li 27%; turns BH₄ groups"}, {"frequency_cm-1": 520, "symmetry": "E1", "area_percent_of_strongest": null, "kinetic_energy_and_motion": "H 70%, Li 21%; turns BH₄ groups"}, {"frequency_cm-1": 1086, "symmetry": "E1", "area_percent_of_strongest": null, "kinetic_energy_and_motion": "H 83%, B 17%; bends BH₄ groups"}, {"frequency_cm-1": 1104, "symmetry": "E1", "area_percent_of_strongest": null, "kinetic_energy_and_motion": "H 84%, B 16%; bends BH₄ groups"}, {"frequency_cm-1": 1106, "symmetry": "E1", "area_percent_of_strongest": null, "kinetic_energy_and_motion": "H 84%, B 16%; bends BH₄ groups"}, {"frequency_cm-1": 1108, "symmetry": "E2", "area_percent_of_strongest": null, "kinetic_energy_and_motion": "H 85%; bends BH₄ groups"}, {"frequency_cm-1": 1108, "symmetry": "A1", "area_percent_of_strongest": null, "kinetic_energy_and_motion": "H 86%; bends BH₄ groups"}, {"frequency_cm-1": 1112, "symmetry": "E2", "area_percent_of_strongest": null, "kinetic_energy_and_motion": "H 86%; bends BH₄ groups"}, {"frequency_cm-1": 1124, "symmetry": "E2", "area_percent_of_strongest": null, "kinetic_energy_and_motion": "H 84%, B 16%; bends BH₄ groups"}, {"frequency_cm-1": 1129, "symmetry": "E1", "area_percent_of_strongest": null, "kinetic_energy_and_motion": "H 86%; bends BH₄ groups"}, {"frequency_cm-1": 1231, "symmetry": "E1", "area_percent_of_strongest": null, "kinetic_energy_and_motion": "H 86%; bends BH₄ groups"}, {"frequency_cm-1": 1233, "symmetry": "E2", "area_percent_of_strongest": null, "kinetic_energy_and_motion": "H 100%; bends BH₄ groups"}, {"frequency_cm-1": 1236, "symmetry": "A1", "area_percent_of_strongest": null, "kinetic_energy_and_motion": "H 100%; bends BH₄ groups"}, {"frequency_cm-1": 1237, "symmetry": "E1", "area_percent_of_strongest": null, "kinetic_energy_and_motion": "H 86%; bends BH₄ groups"}, {"frequency_cm-1": 1241, "symmetry": "E2", "area_percent_of_strongest": null, "kinetic_energy_and_motion": "H 99%; bends BH₄ groups"}, {"frequency_cm-1": 1242, "symmetry": "E2", "area_percent_of_strongest": null, "kinetic_energy_and_motion": "H 99%; bends BH₄ groups"}, {"frequency_cm-1": 1243, "symmetry": "A1", "area_percent_of_strongest": null, "kinetic_energy_and_motion": "H 100%; bends BH₄ groups"}, {"frequency_cm-1": 1284, "symmetry": "E2", "area_percent_of_strongest": null, "kinetic_energy_and_motion": "H 100%; bends BH₄ groups"}, {"frequency_cm-1": 1288, "symmetry": "A1", "area_percent_of_strongest": null, "kinetic_energy_and_motion": "H 100%; bends BH₄ groups"}, {"frequency_cm-1": 1339, "symmetry": "A1", "area_percent_of_strongest": null, "kinetic_energy_and_motion": "H 100%; bends BH₄ groups"}, {"frequency_cm-1": 1339, "symmetry": "E2", "area_percent_of_strongest": null, "kinetic_energy_and_motion": "H 100%; bends BH₄ groups"}, {"frequency_cm-1": 1342, "symmetry": "E2", "area_percent_of_strongest": null, "kinetic_energy_and_motion": "H 100%; bends BH₄ groups"}, {"frequency_cm-1": 2363, "symmetry": "A1", "area_percent_of_strongest": null, "kinetic_energy_and_motion": "H 100%; stretches B–H symmetrically"}, {"frequency_cm-1": 2364, "symmetry": "E2", "area_percent_of_strongest": null, "kinetic_energy_and_motion": "H 100%; stretches B–H symmetrically"}, {"frequency_cm-1": 2368, "symmetry": "E2", "area_percent_of_strongest": null, "kinetic_energy_and_motion": "H 100%; stretches B–H symmetrically"}, {"frequency_cm-1": 2399, "symmetry": "E1", "area_percent_of_strongest": null, "kinetic_energy_and_motion": "H 91%; stretches B–H antisymmetrically"}, {"frequency_cm-1": 2402, "symmetry": "E2", "area_percent_of_strongest": null, "kinetic_energy_and_motion": "H 99%; stretches B–H symmetrically"}, {"frequency_cm-1": 2403, "symmetry": "E1", "area_percent_of_strongest": null, "kinetic_energy_and_motion": "H 91%; stretches B–H antisymmetrically"}, {"frequency_cm-1": 2404, "symmetry": "A1", "area_percent_of_strongest": null, "kinetic_energy_and_motion": "H 98%; stretches B–H"}, {"frequency_cm-1": 2409, "symmetry": "E2", "area_percent_of_strongest": null, "kinetic_energy_and_motion": "H 91%; stretches B–H antisymmetrically"}, {"frequency_cm-1": 2410, "symmetry": "E1", "area_percent_of_strongest": null, "kinetic_energy_and_motion": "H 90%; stretches B–H antisymmetrically"}, {"frequency_cm-1": 2418, "symmetry": "A1", "area_percent_of_strongest": null, "kinetic_energy_and_motion": "H 92%; stretches B–H"}, {"frequency_cm-1": 2420, "symmetry": "E1", "area_percent_of_strongest": null, "kinetic_energy_and_motion": "H 90%; stretches B–H antisymmetrically"}, {"frequency_cm-1": 2433, "symmetry": "E2", "area_percent_of_strongest": null, "kinetic_energy_and_motion": "H 91%; stretches B–H antisymmetrically"}, {"frequency_cm-1": 2451, "symmetry": "E1", "area_percent_of_strongest": null, "kinetic_energy_and_motion": "H 91%; stretches B–H antisymmetrically"}, {"frequency_cm-1": 2468, "symmetry": "E2", "area_percent_of_strongest": null, "kinetic_energy_and_motion": "H 91%; stretches B–H antisymmetrically"}, {"frequency_cm-1": 2474, "symmetry": "E1", "area_percent_of_strongest": null, "kinetic_energy_and_motion": "H 91%; stretches B–H antisymmetrically"}], "optical_modes_by_where_symmetry_allows_them": {"Raman": "11A1 + 25E2", "infrared": "13A2", "Raman and infrared": "28E1", "neither Raman nor infrared": "15B1 + 14B2"}, "mean_electronic_permittivity": 2.4}, "ground_state": {"method": "r²SCAN", "program": "dft", "energy_above_hull_meV_per_atom": 7, "magnetic_order": "none"}, "notes_on_the_results": {"notes": ["Its lines under 50 cm⁻¹ aren't counted among the strongest, in the shares or in the efficiencies. They lie close to the laser's own line, and their areas go nearly as the inverse square of an unsure frequency. As calculated, and in percent of the strongest line above 50 cm⁻¹, the area is under 1 at 36 cm⁻¹.", "By the unsettled areas, the line of largest area above 50 cm⁻¹, at 2363 cm⁻¹ and of symmetry A1, has an efficiency of 148 × 10⁻⁹ per cm and steradian, and 30% of the area of all the transverse lines above 50 cm⁻¹. Together, they have 497 × 10⁻⁹ per cm and steradian.", "No strongest line or area counts as a value, since the structure is unstable as calculated.", "In the vibration at 2363 cm⁻¹, with the largest move of an atom taken as 0.1 Å, the first-order changes of length include −0.01 to +0.10 Å for B–H (1.22 Å long).", "For the three strongest lines above 50 cm⁻¹ by the unsettled areas, the sites with at least 15% of the kinetic energy are: H3 (69%) and H2 (30%) in the A1 line at 2363 cm⁻¹; H1 (81%) in the A1 line at 2404 cm⁻¹; H2 (55%), H3 (19%) and H1 (18%) in the A1 line at 2418 cm⁻¹. An element's sites are numbered in the structure's order.", "An imaginary frequency means that in r²SCAN the crystal would distort along that vibration. Moving the atoms along the vibration at 276i cm⁻¹ would lower the space group to P3_212.", "Polar modes are given at their transverse frequencies, with only the Raman area that is scattered within about 15 cm⁻¹ of those. Their longitudinal and oblique waves scatter at other frequencies, up to 2481 cm⁻¹, and are left out of the lines, the total and the shares.", "An imaginary mode, B2 at 276i cm⁻¹, isn't Raman-active, and so isn't among the lines."]}, "run_times": {"this_property": ["r²SCAN DFPT Γ-point phonons, permittivity and Born charges with their ground state (54 atoms, 32 k-points, further k-points of its own for the field's response): 98 s on 16 vCPUs (AMD EPYC).", "r²SCAN DFPT Raman tensors and χ⁽²⁾ with their ground state (54 atoms, 18 k-points, further k-points of its own for the field's response): 74 s on 16 vCPUs (AMD EPYC).", "Together these used 46 vCPU-minutes."]}}